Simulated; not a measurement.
{"formula": "Na2LiY3Se6", "space_group": "C2/m", "property": "band gap", "method": {"name": "HSE06, without phonons or spin–orbit coupling, but for the values that name the coupling", "program": "dft", "known_error": "In our tests on 150 semiconductors to which it gave 1 to 4 eV, HSE06 missed the measured gap by 0.3 eV on average, and was up to about 1 eV too narrow in ionic ones."}, "notes": ["HSE06's band edges were sought on its k-mesh, at points where the ground state's bands lie at or near their edges, and where its own levels pointed to a narrower gap. So a place that symmetry doesn't fix is usually taken from those bands, and is only rough.", "The change that spin–orbit coupling makes to the gap is from HSE06 made self-consistent with it.", "In our tests on 16 gaps under 4 eV, HSE06 with the coupling was 0.2 eV narrower than measured on average, and it can be 1 eV narrower in an ionic crystal.", "Coordinates of k are in the reciprocal axes of the conventional cell."], "structure": {"cell": {"a": 7.092, "b": 12.287, "c": 7.132, "beta": 109.36}, "sites": [["Na", "4g", 0, 0.3337, 0], ["Li", "2a", 0, 0, 0], ["Y", "2d", 0, 0.5, 0.5], ["Y", "4h", 0, 0.1672, 0.5], ["Se", "4i", 0.2419, 0, 0.7395], ["Se", "8j", 0.2487, 0.3355, 0.7394]], "relaxed_in": "r²SCAN+rVV10", "starting_structure": "a calculated one from the Alexandria database"}, "values": {"band_gap_eV": 2.62, "gap_type": "indirect", "valence_top_at": "Γ", "conduction_bottom_at": "zone-boundary point k = (0, 1, 0)", "least_direct_gap_eV": 3.11, "least_direct_gap_at": "near k = (0.01, 0.77, −0.01)", "band_gap_with_spin_orbit_eV": 2.47, "conduction_bottom_with_spin_orbit_at": "zone-boundary point k = (0.5, 0.5, −0.5)", "least_direct_gap_with_spin_orbit_eV": 3.07}, "ground_state": {"method": "r²SCAN+rVV10", "program": "dft", "energy_above_hull_meV_per_atom": 7, "band_gap_eV": 2.16, "magnetic_order": "none"}, "run_times": {"this_property": ["HSE06 single point with band energies, 2 runs (12 atoms): 18 s (36 k-points, bands at 3 k-points) and 36 s (18 k-points, bands at 4 k-points) on 16 vCPUs.", "r²SCAN+SOC single point with band energies (12 atoms, 3×3×3 k-mesh, with a search for the band edges over many further k-points): 14 s on 16 vCPUs (Intel Xeon).", "HSE06+SOC single point with band energies (12 atoms, 18 k-points, bands at 2 k-points): 66 s on 32 vCPUs (AMD EPYC).", "r²SCAN single point, 2 runs (12 atoms): 6 s (36 k-points) and 10 s (135 k-points) on 4 vCPUs.", "r²SCAN single point with band energies (12 atoms, 36 k-points, bands at 79 k-points): 11 s on 16 vCPUs (Intel Xeon).", "r²SCAN single point with band energies, 2 runs (12 atoms, 36 k-points): 6 s (bands at 15 k-points) and 10 s (bands at 48 k-points) on 4 vCPUs (AMD EPYC).", "Together these used 58 vCPU-minutes."]}}